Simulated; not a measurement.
{"material": "amorphous SiO₂/largely crystalline HfO₂ with an oxide layer of 75% Pb and 25% Cs", "family": "dipole layers between amorphous silica and largely crystalline hafnia", "design": {"dopant": "Cs", "codopant": "Pb", "share": 75}, "added_cations_1e14_per_cm2": {"Cs": 1.81, "Pb": 5.44}, "method": "Learned potentials made this structure. NEP89 quenched the two films, and PET-MAD relaxed them, and then, with every mass set to 25 u, melted the middle of the stack at 5000 K, held it at 3200 K for 4.5 ps, cooled it to 1400 K in 9 ps and then to 100 K, and relaxed it. r²SCAN at 500 eV (PAW, Γ point, dipole correction) then relaxed it for up to 12 steps, towards 0.12 eV/Å. Atoms tagged 0 stayed where the potentials put them, and those tagged 2 moved as one body. The undoped stacks' and crystalline oxides' values were calculated beforehand in the DFT code, with the same PAW files. A threshold shift is the vacuum step of a blank, which is the same stack with a layer of HfO₂, less this stack's.", "check_against_measurements": "This method missed its check: for six elements, differences between mean shifts were 0.32 V off, where 0.25 was allowed and predicting no change gives 0.44. That supports a large change's direction, and not its size. The other quantities are unchecked. No measured shift was compared for Cs. No measured shift was compared for Pb.", "limits": "There is no silicon channel, gate metal or fixed charge, and the layer was put at the interface by hand. The potentials have no explicit long-range electrostatics. PET-MAD's energies favour large dipoles more than r²SCAN's do, so it probably exaggerates differences between layers. The slab's free faces can set its gap. The melt's height is fixed by an assumed volume for each oxide, which the added thickness mostly repeats.", "note": "This is one small glass. Its step scatters from glass to glass by 0.6 to 1.2 V, depending on the layer, so only the mean of many is a prediction. A state's shares are as the DFT code divides it among the atoms, and another division would give other shares.", "zero_of_the_shifts": "The blank only adds HfO₂ to HfO₂, which should shift nothing, yet its vacuum step lies 0.26 ± 0.05 V from that of the stack with no layer, for an unknown cause. So the zero of these shifts is unsure by about that much, and those from the blank were mostly more negative than the measured ones.", "threshold_shift_of_all_cells_V": {"mean": -1.32, "standard_error": 0.08, "cells": 127, "mean_from_the_stack_with_no_layer": -1.052}, "r2SCAN": {"vacuum_step_hafnia_less_silica_eV": -0.241, "slab_gap_eV": 3.094, "highest_filled_state_shares": {"Si": 0.01, "O": 0.72, "Hf": 0.03, "Pb": 0.23, "Cs": 0.0}, "lowest_empty_state_shares": {"Si": 0.02, "O": 0.35, "Hf": 0.0, "Pb": 0.6, "Cs": 0.02}, "threshold_shift_V": -1.0, "largest_force_left_eV_per_angstrom": 0.061, "dopants": {"Cs": {"effective_coordination_number": 8.11, "oxygen_bond_angstrom": 3.319, "share_of_its_oxygens_on_Si": 0.74, "share_of_its_oxygens_on_Hf": 0.32}, "Pb": {"effective_coordination_number": 3.27, "oxygen_bond_angstrom": 2.326, "share_of_its_oxygens_on_Si": 0.5, "share_of_its_oxygens_on_Hf": 0.56}}, "Si_O_Si_bridges": 43, "oxygens_on_one_Si": 10, "O_O_bonds": 0}, "structure_from_the_learned_potentials": {"cell_angstrom": [10.5, 10.5, 30.0], "elements": "Si Si O O O O Si Si O Si Si Si O O Si O O O O O Si Si Si O Si Si O O Si Si O Si O O O O O Si Si O O O O O O O O O O O Si O Si O O O Si O O O Si O O O O O O O O Si Si O O O O O Hf Hf Hf O O O Hf O O O O O Hf O Hf O Hf O O O O Hf O O Hf O Hf Hf Hf O O Hf Hf O Hf O O O O O Hf O O O O O Hf Hf Hf O Hf O Hf O O O O O O Hf O O O O O Hf O Hf O Pb O O Pb Pb O O O O Pb Pb Cs Cs Pb", "tags": "111011101000100000101010100111110001000011100110010010100101111001100101112111111212122221212121122212221112112222121112212121122211112222221121111111111111111", "positions_angstrom": [[1.331, 9.467, 12.181], [8.227, 0.908, 9.277], [1.983, 5.772, 9.686], [2.651, 1.291, 7.291], [0.607, 8.104, 11.885], [8.153, 9.298, 12.47], [3.951, 8.154, 12.47], [8.625, 1.405, 6.181], [9.255, 2.257, 20.163], [2.862, 2.906, 7.221], [1.826, 6.92, 8.574], [10.411, 3.842, 6.132], [4.359, 5.622, 15.574], [6.499, 3.457, 7.454], [7.624, 4.631, 7.499], [4.256, 3.054, 6.3], [7.015, 5.874, 6.675], [8.949, 10.359, 5.759], [5.514, 8.636, 12.708], [7.37, 8.236, 5.633], [9.114, 0.036, 12.027], [3.783, 0.12, 7.328], [2.883, 4.422, 10.074], [3.461, 9.398, 6.297], [7.076, 8.184, 13.031], [7.291, 8.768, 8.839], [8.755, 1.414, 7.824], [0.092, 5.343, 12.289], [0.581, 3.875, 11.986], [8.348, 2.748, 11.434], [0.114, 10.479, 12.711], [4.204, 5.374, 14.019], [2.096, 7.242, 5.428], [6.136, 8.044, 7.949], [7.091, 1.838, 5.695], [2.993, 4.314, 13.856], [9.135, 4.276, 7.044], [0.604, 6.722, 5.915], [6.324, 7.329, 6.486], [3.176, 3.6, 8.68], [3.039, 1.72, 14.137], [8.406, 1.475, 12.545], [7.625, 2.173, 10.111], [7.843, 4.937, 9.062], [9.776, 2.42, 5.549], [7.485, 7.958, 10.186], [1.605, 8.385, 9.209], [1.421, 3.504, 6.714], [3.222, 7.095, 7.751], [9.892, 3.075, 11.197], [3.409, 7.758, 6.273], [8.639, 8.682, 7.88], [7.23, 5.024, 13.224], [4.869, 7.239, 5.764], [3.744, 8.252, 10.836], [10.0, 7.893, 5.65], [8.78, 8.806, 6.232], [2.053, 10.253, 10.903], [7.026, 10.352, 9.087], [7.47, 3.992, 11.958], [2.202, 3.029, 14.481], [5.657, 4.802, 13.529], [1.877, 3.584, 11.064], [5.224, 0.85, 7.104], [3.758, 9.966, 8.789], [0.786, 3.087, 13.478], [4.259, 4.63, 10.794], [0.204, 5.249, 5.295], [0.657, 6.54, 7.532], [2.82, 9.238, 9.893], [5.748, 2.313, 6.582], [9.242, 0.202, 10.391], [9.332, 9.917, 20.035], [0.997, 4.176, 19.026], [7.903, 2.536, 24.7], [5.736, 0.015, 15.788], [4.687, 6.252, 17.39], [4.71, 7.806, 20.577], [10.312, 8.01, 20.537], [8.454, 7.617, 19.903], [1.094, 9.532, 21.027], [2.653, 6.041, 24.694], [7.487, 9.478, 19.435], [10.344, 2.539, 24.643], [6.151, 0.58, 18.992], [7.905, 6.035, 24.695], [2.646, 9.54, 24.697], [10.298, 7.792, 22.686], [9.049, 7.788, 24.273], [7.832, 9.387, 17.488], [6.462, 9.536, 23.172], [6.062, 2.58, 21.085], [9.05, 0.785, 24.275], [8.756, 4.93, 19.421], [7.576, 4.283, 22.883], [6.781, 6.592, 17.15], [6.223, 9.573, 21.107], [3.796, 0.787, 24.273], [5.048, 0.786, 22.688], [7.578, 0.784, 22.887], [10.123, 3.985, 20.509], [5.049, 7.785, 22.686], [3.796, 7.789, 24.27], [3.799, 4.288, 24.274], [0.195, 0.939, 20.416], [1.119, 2.585, 21.156], [6.019, 7.948, 19.118], [1.213, 6.041, 23.167], [2.425, 2.839, 18.059], [3.558, 5.791, 20.795], [6.463, 6.035, 23.172], [7.577, 7.787, 22.885], [5.048, 4.286, 22.69], [10.3, 0.787, 22.687], [0.883, 7.549, 18.888], [10.345, 6.04, 24.64], [2.066, 5.909, 19.403], [5.655, 4.86, 18.784], [7.298, 8.137, 14.615], [2.326, 7.792, 22.878], [2.328, 0.79, 22.881], [1.305, 1.266, 18.727], [6.462, 2.533, 23.173], [4.947, 0.9, 20.541], [1.21, 9.541, 23.168], [2.742, 9.133, 13.083], [4.9, 4.221, 20.548], [10.341, 9.541, 24.642], [1.213, 2.54, 23.17], [2.651, 2.54, 24.698], [3.801, 9.653, 20.287], [0.706, 6.06, 21.008], [6.21, 6.028, 21.005], [3.529, 7.309, 18.86], [5.087, 9.536, 24.64], [9.05, 4.285, 24.27], [5.093, 2.536, 24.646], [5.095, 6.04, 24.646], [7.898, 9.536, 24.705], [2.327, 4.289, 22.883], [3.812, 2.573, 19.79], [7.27, 6.125, 19.158], [10.299, 4.286, 22.684], [6.439, 8.645, 16.332], [7.395, 6.58, 12.596], [3.474, 0.054, 15.582], [4.556, 8.124, 16.592], [3.856, 1.763, 17.128], [6.07, 5.981, 9.991], [6.093, 1.802, 17.117], [1.568, 3.104, 15.985], [8.265, 4.592, 14.382], [3.826, 6.691, 13.12], [3.156, 4.852, 17.976], [2.432, 9.356, 18.5], [9.835, 6.737, 10.69], [4.657, 1.769, 11.675], [9.881, 6.844, 15.738], [9.473, 2.776, 14.884]]}, "structure_after_r2SCAN": {"cell_angstrom": [10.5, 10.5, 30.0], "elements": "Si Si O O O O Si Si O Si Si Si O O Si O O O O O Si Si Si O Si Si O O Si Si O Si O O O O O Si Si O O O O O O O O O O O Si O Si O O O Si O O O Si O O O O O O O O Si Si O O O O O Hf Hf Hf O O O Hf O O O O O Hf O Hf O Hf O O O O Hf O O Hf O Hf Hf Hf O O Hf Hf O Hf O O O O O Hf O O O O O Hf Hf Hf O Hf O Hf O O O O O O Hf O O O O O Hf O Hf O Pb O O Pb Pb O O O O Pb Pb Cs Cs Pb", "tags": "111011101000100000101010100111110001000011100110010010100101111001100101112111111212122221212121122212221112112222121112212121122211112222221121111111111111111", "positions_angstrom": [[1.368, 9.728, 12.183], [8.171, 0.981, 9.283], [2.006, 5.79, 9.677], [2.651, 1.291, 7.291], [0.719, 8.308, 12.031], [8.232, 9.477, 12.407], [3.986, 8.471, 12.478], [8.625, 1.405, 6.181], [8.619, 3.382, 20.05], [2.862, 2.906, 7.221], [1.826, 6.92, 8.574], [10.411, 3.842, 6.132], [4.281, 5.858, 15.604], [6.499, 3.457, 7.454], [7.624, 4.631, 7.499], [4.256, 3.054, 6.3], [7.015, 5.874, 6.675], [8.949, 10.359, 5.759], [5.55, 8.967, 12.579], [7.37, 8.236, 5.633], [9.135, 0.269, 12.005], [3.783, 0.12, 7.328], [2.874, 4.431, 10.066], [3.461, 9.398, 6.297], [7.069, 8.486, 13.026], [7.291, 8.768, 8.839], [8.755, 1.414, 7.824], [0.045, 5.548, 12.08], [0.475, 4.053, 11.846], [8.258, 2.935, 11.38], [0.146, 10.747, 12.665], [4.156, 5.684, 14.032], [2.096, 7.242, 5.428], [6.136, 8.044, 7.949], [7.091, 1.838, 5.695], [2.856, 4.752, 13.768], [9.135, 4.276, 7.044], [0.604, 6.722, 5.915], [6.324, 7.329, 6.486], [3.176, 3.6, 8.68], [2.865, 2.213, 14.243], [8.373, 1.676, 12.496], [7.524, 2.256, 10.094], [7.843, 4.937, 9.062], [9.776, 2.42, 5.549], [7.468, 7.985, 10.199], [1.594, 8.392, 9.207], [1.421, 3.504, 6.714], [3.222, 7.095, 7.751], [9.785, 3.263, 11.058], [3.409, 7.758, 6.273], [8.639, 8.682, 7.88], [7.174, 5.265, 13.259], [4.869, 7.239, 5.764], [3.693, 8.381, 10.869], [10.0, 7.893, 5.65], [8.78, 8.806, 6.232], [1.997, 10.389, 10.797], [7.026, 10.352, 9.087], [7.427, 4.208, 11.976], [1.989, 3.527, 14.395], [5.587, 5.044, 13.535], [1.814, 3.64, 11.028], [5.224, 0.85, 7.104], [3.758, 9.966, 8.789], [0.634, 3.379, 13.376], [4.248, 4.637, 10.79], [0.204, 5.249, 5.295], [0.657, 6.54, 7.532], [2.778, 9.301, 9.883], [5.748, 2.313, 6.582], [9.253, 0.362, 10.366], [8.753, 10.95, 19.797], [0.44, 5.204, 18.833], [7.305, 3.605, 24.528], [5.127, 0.65, 15.667], [4.19, 7.014, 17.199], [4.126, 8.811, 20.353], [9.713, 9.027, 20.368], [7.84, 8.66, 19.835], [0.5, 10.581, 20.823], [2.055, 7.11, 24.522], [6.908, 10.498, 19.207], [9.746, 3.608, 24.471], [5.642, 1.627, 18.79], [7.307, 7.104, 24.523], [2.048, 10.609, 24.526], [9.7, 8.86, 22.514], [8.451, 8.857, 24.101], [7.317, 10.312, 17.283], [5.864, 10.605, 23.001], [5.478, 3.63, 20.917], [8.452, 1.854, 24.103], [8.294, 6.041, 19.183], [6.977, 5.351, 22.711], [6.338, 7.461, 17.077], [5.68, 10.657, 20.916], [3.198, 1.856, 24.101], [4.45, 1.855, 22.516], [6.98, 1.852, 22.715], [9.588, 5.074, 20.35], [4.451, 8.854, 22.514], [3.198, 8.858, 24.098], [3.201, 5.357, 24.102], [-0.516, 2.017, 20.314], [0.521, 3.646, 20.978], [5.455, 8.972, 18.898], [0.615, 7.11, 22.995], [1.912, 3.731, 17.996], [2.971, 6.85, 20.614], [5.865, 7.104, 23.0], [6.978, 8.856, 22.713], [4.45, 5.355, 22.518], [9.702, 1.856, 22.515], [0.252, 8.532, 18.715], [9.747, 7.109, 24.468], [1.514, 6.953, 19.194], [5.127, 5.818, 18.69], [7.16, 8.723, 14.606], [1.728, 8.86, 22.707], [1.73, 1.859, 22.709], [0.633, 2.295, 18.623], [5.864, 3.602, 23.001], [4.451, 1.906, 20.364], [0.612, 10.609, 22.996], [2.832, 9.548, 13.047], [4.289, 5.238, 20.416], [9.742, 10.609, 24.47], [0.615, 3.608, 22.998], [2.053, 3.609, 24.527], [3.251, 10.683, 20.153], [0.164, 7.106, 20.838], [5.607, 7.088, 20.853], [2.987, 8.309, 18.596], [4.489, 10.605, 24.468], [8.452, 5.353, 24.098], [4.495, 3.605, 24.475], [4.497, 7.109, 24.474], [7.3, 10.605, 24.534], [1.729, 5.358, 22.711], [3.219, 3.597, 19.67], [6.72, 7.134, 19.076], [9.701, 5.354, 22.512], [6.053, 9.345, 16.136], [7.35, 6.853, 12.748], [2.936, 0.431, 15.577], [4.158, 8.653, 16.059], [3.189, 2.382, 17.201], [6.121, 5.96, 10.076], [5.369, 2.615, 16.777], [1.189, 3.8, 15.818], [8.191, 4.863, 14.427], [3.888, 7.054, 13.201], [2.588, 5.791, 17.795], [1.687, 10.53, 18.545], [9.914, 7.116, 10.701], [4.675, 1.928, 11.952], [9.371, 7.125, 16.208], [9.452, 3.118, 15.02]]}, "run_times": ["melt and quench of 2 cells with the learned potential PET-MAD, 64 runs (159 atoms): 3,173 to 6,071 s each on 4 vCPUs (AMD EPYC).", "r²SCAN relaxation, 127 runs (159 atoms): 117 to 1,198 s each on 16 vCPUs (AMD EPYC, Intel Xeon).", "HSE06 single point, 4 runs (159 atoms): 474 to 796 s each on 16 vCPUs (AMD EPYC, Intel Xeon)."]}